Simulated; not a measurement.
{"formula": "La3RuSb", "space_group": "Pnma", "property": "electric field gradients and quadrupole couplings", "method": {"name": "r²SCAN+rVV10", "program": "dft", "known_error": "In our tests on 74 crystals, 83 quadrupole couplings of various elements lay typically 10% from the measured ones, and within 25% four times in five, though small ones can be far off."}, "notes": ["The gradients are for atoms at rest. Vzz is the tensor's principal value of largest size. A coupling is the size of eQVzz/h, for the isotope's tabulated quadrupole moment Q (Stone, IAEA, INDC(NDS)-0833, 2021). A site's number counts its element's sites in the structure's order.", "Spin–orbit coupling is left out, which can move the gradients at and beside Sb. In our tests it moved some heavy elements' by next to nothing, and Bi's in Bi₂Se₃ by over half.", "At La1, La2, La3 and Ru, a coarser mesh of k-points may change the gradient by up to a quarter, or by 0.04 × 10²¹ V/m² where it is small."], "caution": "Some of these results are doubtful; see the notes after them.", "structure": {"cell": {"a": 8.419, "b": 4.629, "c": 15.37}, "sites": [["La", "4c", 0.0291, 0.25, 0.107], ["La", "4c", 0.1472, 0.25, 0.5063], ["La", "4c", 0.3015, 0.25, 0.7893], ["Ru", "4c", 0.1668, 0.25, 0.9316], ["Sb", "4c", 0.4156, 0.25, 0.1752]], "relaxed_in": "r²SCAN+rVV10", "starting_structure": "a calculated one from the Alexandria database"}, "values": {"sites": {"La1": {"Vzz_1e21_V_per_m2": -7.01, "asymmetry": 0.83, "isotope": "139La", "quadrupole_coupling_size_MHz": 34.9, "highest_NQR_line_MHz": 6.93}, "La2": {"Vzz_1e21_V_per_m2": 12.3, "asymmetry": 0.38, "isotope": "139La", "quadrupole_coupling_size_MHz": 61.1, "highest_NQR_line_MHz": 12.9}, "La3": {"Vzz_1e21_V_per_m2": 21.7, "asymmetry": 0.17, "isotope": "139La", "quadrupole_coupling_size_MHz": 108, "highest_NQR_line_MHz": 23.1}, "Ru": {"Vzz_1e21_V_per_m2": 10.4, "asymmetry": 0.87, "isotope": "101Ru", "quadrupole_coupling_size_MHz": 115, "highest_NQR_line_MHz": 31.2}, "Sb": {"Vzz_1e21_V_per_m2": -1.33, "asymmetry": 0.38, "Vzz_axis": "at 48° to its shortest bond (to La)", "isotope": "121Sb", "quadrupole_coupling_size_MHz": 17.5, "highest_NQR_line_MHz": 5.1}}}, "ground_state": {"method": "r²SCAN+rVV10", "program": "dft", "energy_above_hull_meV_per_atom": 0, "magnetic_order": "none"}, "notes_on_the_results": {"notes": ["By Löwdin's projections, Sb's p orbital along the axis of Vzz holds 1.30 electrons, and the two across it 1.29 each on average. These counts move charge from anions to cations, so they compare only between sites with like neighbours, and to about 0.03 electron. In our tests an imbalance of under 0.2 electron followed the gradient poorly.", "Where the asymmetry is near 1, Vzz's sign and axis say little."]}, "run_times": {"this_property": ["r²SCAN+rVV10 single point with electric field gradients, 2 runs (20 atoms): 18 s (162 k-points) and 41 s (300 k-points) on 16 vCPUs (AMD EPYC).", "r²SCAN+rVV10 single point (20 atoms, 162 k-points): 29 s on 16 vCPUs (AMD EPYC).", "Together these used 23 vCPU-minutes."]}}